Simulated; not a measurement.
{"formula": "TiPd5Au6", "space_group": "Cmmm", "property": "Mössbauer parameters", "of": {"nucleus": "197Au"}, "method": {"name": "r²SCAN", "program": "dft", "known_error": "Those of linear gold(I) were 11 to 38% too small, and those of square-planar gold(III) up to 1.9 mm/s off, most of all where the measured one is near zero."}, "notes": ["Spin–orbit coupling is left out, which can move the gradients at and beside Au. In our tests it moved some heavy elements' by next to nothing, and Bi's in Bi₂Se₃ by over half.", "Where the asymmetry is near 1, the signs and Vzz's axis say little."], "structure": {"cell": {"a": 3.957, "b": 12.115, "c": 8.072}, "sites": [["Ti", "2a", 0, 0, 0], ["Pd", "2d", 0, 0, 0.5], ["Pd", "4i", 0, 0.3434, 0], ["Pd", "4j", 0, 0.3337, 0.5], ["Au", "4l", 0, 0.5, 0.2504], ["Au", "8n", 0, 0.1667, 0.2484]], "relaxed_in": "r²SCAN", "starting_structure": "a calculated one from the Alexandria database"}, "values": {"sites": {"Au1": {"isomer_shift_mm_per_s": null, "quadrupole_splitting_mm_per_s": 0.81, "Vzz_1e21_V_per_m2": 6.67, "asymmetry": 0.96, "Vzz_axis": "along a"}, "Au2": {"isomer_shift_mm_per_s": null, "quadrupole_splitting_mm_per_s": 0.62, "Vzz_1e21_V_per_m2": 5.8, "asymmetry": 0.08, "Vzz_axis": "at 67° to its shortest bond (to Pd)"}}}, "ground_state": {"method": "r²SCAN", "program": "dft", "energy_above_hull_meV_per_atom": 48, "magnetic_order": "none"}, "notes_on_the_results": {"notes": ["The parameters are for atoms at rest. Velocities are for the γ ray of 77.3 keV. The splitting has the sign of eQVzz, for the ground level's tabulated quadrupole moment Q of +547 mb (Stone, IAEA, INDC(NDS)-0833, 2021). A site's number counts its element's sites in the structure's order.", "At Au1 the isomer shift comes out as +1.77 mm/s.", "At Au2 the isomer shift comes out as +0.95 mm/s.", "By Löwdin's projections in the DFT code, Au1's d orbitals hold 9.66 electrons, and dxy + dx²−y² − (dxz + dyz)/2 − dz² is +0.02, with z along the axis of Vzz; Au2's d orbitals hold 9.69 electrons, and dxy + dx²−y² − (dxz + dyz)/2 − dz² is +0.04, with z along the axis of Vzz. These counts move charge from anions to cations, so they compare only between sites with like neighbours, and to about 0.03 electron. A positive imbalance makes Vzz more positive, but uneven p orbitals, which aren't counted, often outweigh it.", "The isomer shift is against a source in Pt, from the density at the nucleus by a straight line that is fitted to the measured shifts of 12 sites. It misses those by nearly a fifth of their range, so the shift isn't given as a value."]}, "run_times": {"this_property": ["r²SCAN single point with electric field gradients (12 atoms, 960 k-points): 2.6 min on 4 vCPUs (Intel Xeon).", "r²SCAN single point with electric field gradients on a coarser k-mesh as a check (12 atoms, 432 k-points): 34 s on 4 vCPUs (Intel Xeon).", "r²SCAN single point (12 atoms, 432 k-points): 85 s on 4 vCPUs (Intel Xeon).", "Together these used 18 vCPU-minutes."]}}